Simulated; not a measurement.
{"formula": "V5MoFe4", "space_group": "P4/mmm", "property": "magnetocrystalline anisotropy and orbital moments", "method": {"name": "r²SCAN with spin–orbit coupling, in the projected form, by second variation, summed by tetrahedra", "program": "dft", "known_error": "On 20 ferromagnetic metals in our tests, given their measured structures and orders, it had the measured easy direction for 16 and the anisotropy constant within a factor of two for 10, but another order can reverse its sign. r²SCAN has no unique form for spins that can tilt. On 60 random magnets with small cells, in the DFT code but with smearing, older PAW data and coarser k-meshes, the spin–orbit part in its multicollinear form, which we trust less, differed from the projected form's by a median of 21%, and had the other sign for 6. In the projected form, second variation came within 10% of self-consistent runs for 56 of the 58 of those that had both."}, "notes": ["The anisotropy is for 0 K, and includes the dipolar energy. We haven't tested the orbital moments against measurements.", "The remaining notes are on the crystal's structure and ground state.", "r²SCAN puts the magnetic metals Cr, Fe and Co too low in energy beside many of their compounds, so one that has been made can seem unstable, most of all where that element is among its competing phases.", "r²SCAN can give a metal moments that are too large, or that the real one lacks, and can choose the wrong order.", "r²SCAN's large moments on V made several metals' volumes over 5% too large in our tests."], "values": {"anisotropy_constant_MJ_per_m3": -0.23, "anisotropy_energy_meV_per_magnetic_atom": -0.021, "easy_plane_at_right_angles_to": "c", "direction_is_clear_of_the_k_point_error": true, "field_that_turns_it_out_of_the_plane_T": 2.3, "spin_magnetisation_T": 0.26, "orbital_moments_μB": {"spins along c": {"V1": -0.027, "V2": -0.027, "V3": -0.019, "Mo": 0.0, "Fe1": 0.045, "Fe2": 0.045}, "spins along a": {"V1": -0.028, "V2": -0.029, "V3": -0.023, "Mo": -0.002, "Fe1": 0.046, "Fe2": 0.046}}}, "structure": {"cell": {"a": 2.981, "c": 14.743}, "sites": [["V", "1a", 0, 0, 0], ["V", "2g", 0, 0, 0.1983], ["V", "2g", 0, 0, 0.3965], ["Mo", "1d", 0.5, 0.5, 0.5], ["Fe", "2h", 0.5, 0.5, 0.0998], ["Fe", "2h", 0.5, 0.5, 0.2973]], "relaxed_in": "r²SCAN", "starting_structure": "a calculated one from the Alexandria database"}, "ground_state": {"method": "r²SCAN", "program": "dft", "energy_above_hull_meV_per_atom": 57, "magnetic_order": "ferrimagnetic"}, "notes_on_the_results": {"notes": ["In the calculated order, spins are opposed in all of the Fe1–V2 pairs at 2.56 Å and in all of the Fe2–V2 pairs at 2.56 Å. An element's sites are numbered as they come in the structure. The real crystal's pattern can be another.", "Spin–orbit coupling is added to the collinear state by second variation. In r²SCAN the spin moments within atomic spheres are V1 −1.53, V2 −1.48, V3 −0.81, Mo 0.41, Fe1 2.60, Fe2 2.47 μB. The magnetic atoms are taken to be those of V1, V2, V3, Fe1 and Fe2.", "The spins lie in the plane at right angles to c. Along c they cost 0.0213 meV per magnetic atom more, so K = −0.234 MJ/m³, to within about 0.055 from the k-points and how they are summed.", "In meV per magnetic atom, the energy along a less that along c is made of −0.0179 from spin–orbit coupling in second variation with smearing, −0.0038 from removing the smearing and +0.0004 from the dipolar fields between the atoms (without a sample's shape). Half the change in each element's spin–orbit energy is V +0.0062, Mo −0.0178, Fe −0.0052. That splits what two elements cause together equally between them, and would add up to the first part if second order were exact.", "Orbital moments are means over a site's atoms, projected on orthogonalised (Löwdin) atomic orbitals, in second variation, and positive where parallel to the atom's spin.", "As a magnet it has no easy axis, and so no magnetic hardness.", "The dipolar part is summed over the spin density of the run without spin–orbit coupling. It leaves out each atom's field on itself, taking an atom to be all the points that lie nearest to it. With touching spheres as the atoms, it would be +0.0006 meV per magnetic atom, in place of +0.0004.", "In its projected form, r²SCAN sees the spin density only along the direction that is being tested, so a tilt of the spins away from that direction has no exchange field.", "The finest k-mesh has 4,056 points. The directions' energies are summed on it by tetrahedra, which have no smearing but converge more slowly with the k-mesh. The density, the spin and orbital moments and the elements' shares have a Gaussian smearing of 0.1 eV. The PAW data and the cutoff, of 561 eV, are the defaults of the DFT code."]}, "run_times": {"this_property": ["r²SCAN single point (10 atoms, 507 k-points, spin-polarised): 54 s on 4 vCPUs (Intel Xeon).", "NumPy and SciPy, dipolar sum over the spin density: 8 s on 4 vCPUs (Intel Xeon).", "r²SCAN single point with force-theorem magnetic anisotropy, continued from the converged state (10 atoms, 507 k-points, 4,056-point k-mesh for the non-self-consistent bands, spin-polarised): 10 min on 4 vCPUs (Intel Xeon).", "Together these used 45 vCPU-minutes."]}}